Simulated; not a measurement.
{"formula": "YbAgSb", "space_group": "Pnma", "property": "electric field gradients and quadrupole couplings", "method": {"name": "r²SCAN", "program": "dft", "known_error": "In our tests on 74 crystals, 83 quadrupole couplings of various elements lay typically 10% from the measured ones, and within 25% four times in five, though small ones can be far off."}, "notes": ["The gradients are for atoms at rest. Vzz is the tensor's principal value of largest size. A coupling is the size of eQVzz/h, for the isotope's tabulated quadrupole moment Q (Stone, IAEA, INDC(NDS)-0833, 2021).", "Spin–orbit coupling is left out, which can move the gradients at and beside Yb and Sb. In our tests it moved some heavy elements' by next to nothing, and Bi's in Bi₂Se₃ by over half.", "The remaining notes are on the crystal's structure and ground state.", "r²SCAN binds trivalent Yb too weakly, by about 0.6 eV for each Yb atom beyond its usual error, and divalent YbCl₂ by 0.4, in our tests against measurement."], "caution": "Some of these results are doubtful; see the notes after them.", "values": {"sites": {"Yb": {"Vzz_1e21_V_per_m2": null}, "Ag": {"Vzz_1e21_V_per_m2": -1.88, "asymmetry": 0.66}, "Sb": {"Vzz_1e21_V_per_m2": 16.8, "asymmetry": 0.56, "Vzz_axis": "at 19° to its shortest bond (to Ag)", "isotope": "121Sb", "quadrupole_coupling_size_MHz": 221, "highest_NQR_line_MHz": 62.9}}}, "structure": {"cell": {"a": 7.574, "b": 4.526, "c": 8.511}, "sites": [["Yb", "4c", 0.0266, 0.25, 0.1969], ["Ag", "4c", 0.1399, 0.25, 0.566], ["Sb", "4c", 0.2511, 0.25, 0.8867]], "relaxed_in": "r²SCAN", "starting_structure": "a measured one from the Crystallography Open Database"}, "ground_state": {"method": "r²SCAN", "program": "dft", "energy_above_hull_meV_per_atom": 0, "magnetic_order": "none"}, "notes_on_the_results": {"notes": ["In 10²¹ V/m², Vzz comes out as +2.9 (asymmetry 0.03) at Yb. That isn't given as a value, since the f shell may be partly filled, and this calculation can't be relied on for which of its orbitals are filled.", "By Löwdin's projections, Sb's p orbital along the axis of Vzz holds 1.23 electrons, and the two across it 1.35 each on average. These counts move charge from anions to cations, so they compare only between sites with like neighbours, and to about 0.03 electron. In our tests an imbalance of under 0.2 electron followed the gradient poorly.", "At Ag, a coarser mesh of k-points may change the gradient by up to a quarter, or by 0.04 × 10²¹ V/m² where it is small.", "The remaining notes are on the crystal's structure and ground state.", "r²SCAN puts ytterbium's filled 4f states too high, which often closes a gap. In that functional the crystal's electrons nearly fill whole bands, so the real one may well be a semiconductor.", "Spin–orbit coupling takes the ground state's density of states at the Fermi level from 0.31 to 4.23 per eV per atom. So large a change may come from a sharp peak, and is then unreliable."]}, "run_times": {"this_property": ["r²SCAN single point with electric field gradients, 2 runs (12 atoms): 21 s (320 k-points) and 33 s (600 k-points) on 16 vCPUs (AMD EPYC).", "r²SCAN single point (12 atoms, 320 k-points): 27 s on 16 vCPUs (AMD EPYC).", "Together these used 22 vCPU-minutes."]}}